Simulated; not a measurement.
{"formula": "Cu2FeTi3(PO4)6", "space_group": "P1", "property": "magnetic ground state among collinear orders", "method": {"name": "r²SCAN+U (U = 3 eV on Cu, 2.5 eV on Fe and 1.4 eV on Ti)", "program": "dft", "known_error": "On oxides and halides with a U in our tests, it told rightly whether a magnet has a net moment or is an antiferromagnet in 158 of 184, missed measured ordered moments by 0.3 μB on average, and gave an order to 10 of 11 that really have none. Its competing phases and elements may have used any of our builds. Put on one zero, their energies agreed within 0.13 meV per atom in nine of ten, but about one magnetic run in fifty ended in another state."}, "notes": ["The moments are spins alone, and a site's is that within a sphere whose radius is about 0.4 of its atom's shortest bond.", "A label such as Cu1 counts that element's sites, in the structure's order.", "The polarisation is averaged over about 0.1 eV.", "With a U, an order of the d orbitals can distort a crystal far more than it really does."], "caution": "Some of these results are doubtful; see the notes after them.", "structure": {"cell": {"a": 8.44, "b": 8.561, "c": 8.579, "alpha": 60.21, "beta": 61.04, "gamma": 60.48}, "sites": [["Cu", "1a", 0, 0, 0], ["Cu", "1a", 0.4817, 0.5662, 0.3649], ["Fe", "1a", 0.4283, 0.8688, 0.8458], ["Ti", "1a", 0.0739, 0.6491, 0.6447], ["Ti", "1a", 0.564, 0.153, 0.1414], ["Ti", "1a", 0.9141, 0.3701, 0.3652], ["P", "1a", 0.2317, 0.9811, 0.2397], ["P", "1a", 0.2366, 0.5544, 0.9635], ["P", "1a", 0.2531, 0.2625, 0.5335], ["P", "1a", 0.7409, 0.7608, 0.459], ["P", "1a", 0.7502, 0.4631, 0.0306], ["P", "1a", 0.7568, 0.0422, 0.7537], ["O", "1a", 0.0569, 0.1342, 0.3099], ["O", "1a", 0.0619, 0.5037, 0.1223], ["O", "1a", 0.0733, 0.3285, 0.4846], ["O", "1a", 0.2153, 0.9688, 0.0759], ["O", "1a", 0.2223, 0.746, 0.9512], ["O", "1a", 0.2382, 0.0994, 0.7212], ["O", "1a", 0.2468, 0.5719, 0.7725], ["O", "1a", 0.2489, 0.7855, 0.403], ["O", "1a", 0.2652, 0.4297, 0.5456], ["O", "1a", 0.4169, 0.019, 0.181], ["O", "1a", 0.4205, 0.391, 0.0043], ["O", "1a", 0.4313, 0.205, 0.3709], ["O", "1a", 0.5587, 0.8102, 0.6162], ["O", "1a", 0.567, 0.6237, 0.001], ["O", "1a", 0.5748, 0.0079, 0.8083], ["O", "1a", 0.741, 0.4372, 0.2275], ["O", "1a", 0.7425, 0.6004, 0.4237], ["O", "1a", 0.7506, 0.931, 0.271], ["O", "1a", 0.757, 0.2332, 0.5931], ["O", "1a", 0.7643, 0.2703, 0.0445], ["O", "1a", 0.7725, 0.0483, 0.9244], ["O", "1a", 0.9194, 0.7016, 0.5078], ["O", "1a", 0.9303, 0.5044, 0.8739], ["O", "1a", 0.9355, 0.8794, 0.6951]], "relaxed_in": "r²SCAN+U (U = 3 eV on Cu, 2.5 eV on Fe and 1.4 eV on Ti)", "starting_structure": "a calculated one from the Materials Project"}, "values": {"magnetic_order": "ferrimagnetic", "kind_of_order_is_decided_in_this_method": false, "net_moment_μB_per_formula_unit": 4.0, "magnetisation_T": 0.1, "site_moments_μB": {"Cu1": -0.59, "Cu2": -0.21, "Fe": 4.02, "O13": 0.09, "O15": 0.08, "O14": 0.06, "O6": 0.06, "O5": 0.03}, "spin_polarisation_at_fermi_level_percent": 100, "whole_band_gap_of_the_insulating_spin_eV": 2.42, "list_of_orders": [{"order": "the ground state's order (spins opposed in all of the Cu1–Fe pairs at 2.99 Å, all at 6.27 Å, all at 6.37 Å and all at 6.43 Å)", "energy_meV_per_magnetic_atom": -0.5}, {"order": "spins opposed in all of the Cu1–Fe pairs at 2.99 Å, all at 6.27 Å, none at 6.37 Å and all at 6.43 Å", "energy_meV_per_magnetic_atom": -0.1}, {"order": "parallel spins", "energy_meV_per_magnetic_atom": 0}, {"order": "spins opposed in none of the Cu1–Fe pairs at 2.99 Å, all at 6.27 Å, all at 6.37 Å and none at 6.43 Å", "energy_meV_per_magnetic_atom": 0.0}]}, "ground_state": {"method": "r²SCAN+U", "program": "dft", "energy_above_hull_meV_per_atom": 17}, "notes_on_the_results": {"notes": ["By their coarse meshes of k-points, the list's energies can be several meV off.", "The crystal's relaxation moved far from the starting structure.", "The crystal's relaxation began in space group R3 with 36 atoms in the primitive cell, and didn't keep that symmetry.", "The lowest calculated mixture of competing phases rests on the fitted energy of Cu, with which that metal's compounds are usually off by 0.1 eV for each of its atoms, and seldom by over 0.3. Alloys and other metal-rich compounds of Cu are left out in r²SCAN+U, and one of them might lower the mixture.", "The magnetic order is undecided, since the lowest states are too close to rank with confidence. One of them has opposed spins and no net moment, and the values are for another. Spins are opposed in all of the Cu1–Fe pairs at 2.99 Å.", "This is the lowest state found from 33 collinear starts. The list's distances and energies, per magnetic atom, are from rougher runs with fewer k-points, on the structure relaxed from parallel spins. With the full k-points, and relaxed only where that promised a gain, this state lies 0.5 meV per magnetic atom below parallel spins. Relaxing this order promised next to no gain, so its structure is the one to which the parallel start relaxed. The list leaves out further states, from +0.1 up. The atoms that count as magnetic here are half of the Cu and all of the Fe.", "The electrons with a U may settle in several states, and this is the lowest that a search found in this cell. The orbitals with a U have less symmetry than the starting structure, and the atoms were free to follow. A run that starts from free atoms' orbitals, with high parallel spins, ends instead in another metallic state. That lies 7 meV per atom above the lowest state that a search of the orbitals finds, with both on a starting guess that a learned potential had relaxed and DFT hadn't.", "The ground state's Fermi level lies less than 0.1 eV above a gap of about 1.0 eV, with 1 electron between them for every 36 atoms, and less than 0.1 eV below a gap of about 1.3 eV, with 1 hole between them for every 36 atoms. It is a half-metal, with its gap in the minority spin.", "The crystal comes out as a metal with its U, which suits insulators: a U favours moments, and an order of charges or orbitals that would open a gap can be missed."]}}